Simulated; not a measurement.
{"material": "GaN with Y on 8.33% of the cation sites, stress-free", "series": ["GaN with 4 X on cation sites, in a cell of 48 formula units, stress-free: the element X changes", "Wurtzites with 4 Y on cation sites, in a cell of 48 formula units, stress-free: the host changes", "GaN with n Y on cation sites, in a cell of 48 formula units, stress-free: the number n changes"], "method": "Plane-wave PAW DFT in our DFT code, with static nuclei, in a neutral periodic cell of 48 formula units, Ga44Y4N48. Structures were searched with the learned potential PET-MAD, which also proposed the steps, and relaxed on r²SCAN+rVV10's forces at the k-point (¼, ¼, ¼). Values in r²SCAN, PBEsol and LDA are each relaxed again in that functional, on its own lattice, and HSE06's are single points on the r²SCAN+rVV10 structures. Energies, gaps and charges are taken on four k-points that include Γ, after a search for lower electronic states, which also tries spin in the main method, and in the others if the gap is narrow. A gap is between the last filled and the first empty level there, a defect's included. The smooth cutoff is centred at 570 eV, or 510 eV in HSE06. The cell's size and c/a are free, and it keeps its hexagonal shape. The cations are in one fixed quasi-random arrangement. Coordinations are Hoppe's effective ones, with their weighted bond lengths. The dopants' and vacancies' sites aren't searched again in the reversed state, so it can differ in energy. Uniform reversal is a climbing elastic band on which the columns of atoms along c are held in step. The atoms are otherwise free. A barrier is its top over the starting state. That top wasn't tested for a second unstable direction, so a lower way may lie beside it. The polarisation is half the charge that a reversal moves along c, by Berry phases. Those phases, and the images' and the reversed state's energies, are at (¼, ¼, ¼). The steepest slope is the field along c at which the band's own path would run downhill throughout. Nothing is relaxed in a field, so it only estimates the intrinsic coercive field. Real films switch by nuclei and moving walls, at lower fields. The free path holds no atoms, and its barrier depends on the cell's size. It was searched with PET-MAD, on which its way between the saddles rests. The other methods have only the saddle that is highest in the main one.", "known_errors": ["The checks against measurements give mean differences, for r²SCAN+rVV10 unless another method is named. Our marks were set beforehand. A value's is in brackets, and changes between compositions or stresses have to be within 50% of their size, with 80% going the right way.", "The polarisation, against the remanent one of AlScN, AlBN, AlYN, AlGdN, GaScN and ZnMgO films: 7% off on 15 values (mark 10%); the changes are 37% off; 6 of 6 go the right way. This met our marks.", "The steepest slope of a uniform reversal's energy against its polarisation, in stress-free cells, against alloy films' coercive fields: 4.0 times as large on 9 values (mark 50%). This missed our marks. In clamped AlScN it's 6 times. Films switch by nuclei and moving walls.", "That slope's relative changes, against those of coercive fields: the changes are 39% off; 12 of 14 go the right way. This met our marks.", "Barriers have no measured values. Other dopants weren't checked, nor the effects of vacancies.", "VASP's r²SCAN+rVV10 differs by 1% on 6 barriers (of 228 meV per formula unit on average).", "In undoped crystals, on 24 barriers (of 409 meV per formula unit on average), the differences from the RPA are 3% for r²SCAN+rVV10, 4% for r²SCAN, 8% for PBEsol, 4% for LDA and 2% for HSE06.", "The free path is searched twice, the second time harder, and the lower sound one is kept. ", "Our DFT code warns that the Berry phases' mesh is coarse, but 2×2×4 k-points changed 7 polarisations by 0.2% at most.", "Another quasi-random arrangement of the dopants changed 12 uniform barriers by 4% on average, and 19 meV per formula unit at most."], "starting_state": {"r²SCAN+rVV10": {"a_A": 3.232, "c_A": 5.21, "c_over_a": 1.612, "mean_u": 0.3794, "least_and_most_buckling_of_a_column_A": [0.48, 0.68], "volume_per_cation_site_A3": 23.56, "by_element": {"Ga": {"coordination": 4.0, "bond_A": 1.952, "bader_charge_e": 1.65}, "Y": {"coordination": 4.0, "bond_A": 2.2, "bader_charge_e": 2.0}, "N": {"coordination": 3.9, "bond_A": 1.961, "bader_charge_e": -1.68}}}, "gap_eV": {"r²SCAN+rVV10": 2.35, "HSE06": 3.21}}, "uniform_reversal": {"by the layered hexagonal structure": {"motion": "Each buckled layer flattens, and buckles the other way.", "barrier_meV_per_formula_unit": {"r²SCAN+rVV10": 415.9, "r²SCAN": 422.2, "PBEsol": 391.7, "LDA": 406.8, "HSE06": 417.6}, "polarisation_uC_per_cm2": {"r²SCAN+rVV10": 127.2, "r²SCAN": 126.6, "PBEsol": 127.0, "LDA": 129.5}, "steepest_slope_as_a_field_there_and_back_MV_per_cm": {"r²SCAN+rVV10": [36.3, 36.2], "r²SCAN": [35.3, 35.1], "PBEsol": [34.6, 34.5], "LDA": [36.3, 36.2]}, "reversed_state's_energy_meV_per_formula_unit": {"r²SCAN+rVV10": 0.4, "r²SCAN": 0.4, "PBEsol": 0.3, "LDA": 0.3}, "r²SCAN+rVV10": {"anions'_mean_travel_against_the_cations_A": 1.256, "effective_charge_of_an_anion_over_that_travel_e": -2.98, "images": {"charge_switched_uC_per_cm2": [0.0, 6.5, 16.9, 34.3, 59.9, 91.7, 127.2, 162.3, 194.3, 220.0, 237.4, 247.9, 254.4], "energy_meV_per_formula_unit": [0.0, 18.6, 73.7, 161.0, 272.6, 374.3, 416.4, 375.5, 273.9, 161.6, 74.3, 19.1, 0.4], "largest_force_left_eV_per_A": 0.07}}, "top": {"r²SCAN+rVV10": {"a_A": 3.364, "c_A": 4.708, "c_over_a": 1.4, "mean_u": 0.5, "least_and_most_buckling_of_a_column_A": [-0.01, 0.01], "volume_per_cation_site_A3": 23.07, "by_element": {"Ga": {"coordination": 3.6, "bond_A": 1.954, "bader_charge_e": 1.69}, "Y": {"coordination": 4.6, "bond_A": 2.226, "bader_charge_e": 2.0}, "N": {"coordination": 3.5, "bond_A": 1.963, "bader_charge_e": -1.71}}}, "gap_eV": {"r²SCAN+rVV10": 1.77, "HSE06": 2.57}}}}, "lowest_free_path_found": {"search": "PET-MAD relaxed 10 paths, towards 1 reversed state. The one that was kept, by its r²SCAN+rVV10 top, began as the route by the layered hexagonal structure, taken by single columns. It has 20 high summits in PET-MAD, of which r²SCAN+rVV10 refined 1.", "barrier_meV_per_formula_unit": {"r²SCAN+rVV10": 101.7, "r²SCAN": 95.5, "PBEsol": 95.6, "LDA": 102.6, "HSE06": 92.5}, "r²SCAN+rVV10": {"barrier_eV_per_cell": 4.88, "barrier_over_the_lowest_uniform_one": 0.24, "columns_at_the_top": {"under a fifth of the way": 10, "on their way": 1, "over four fifths of the way": 13}}, "top": {"r²SCAN+rVV10": {"a_A": 3.238, "c_A": 5.319, "c_over_a": 1.643, "mean_u": 0.5147, "least_and_most_buckling_of_a_column_A": [-0.72, 0.72], "volume_per_cation_site_A3": 24.15, "by_element": {"Ga": {"coordination": 3.9, "bond_A": 1.947, "bader_charge_e": 1.66}, "Y": {"coordination": 4.0, "bond_A": 2.21, "bader_charge_e": 2.01}, "N": {"coordination": 3.8, "bond_A": 1.956, "bader_charge_e": -1.69}}}, "gap_eV": {"r²SCAN+rVV10": 2.14, "HSE06": 2.99}}}, "changes": {"from": "GaN, stress-free", "the barrier to uniform reversal by the layered hexagonal structure, in meV per formula unit": {"r²SCAN+rVV10": -74.3, "r²SCAN": -73.2, "PBEsol": -76.4, "LDA": -80.2, "HSE06": -72.1, "methods_agree_on_the_sign": "yes"}, "the barrier on the lowest free path found, in meV per formula unit": {"r²SCAN+rVV10": -24.5, "r²SCAN": -24.5, "PBEsol": -22.9, "LDA": -24.0, "HSE06": -23.9, "methods_agree_on_the_sign": "yes"}, "the polarisation that reverses by the layered hexagonal structure, in μC/cm²": {"r²SCAN+rVV10": -7.0, "r²SCAN": -6.9, "PBEsol": -6.7, "LDA": -7.1, "methods_agree_on_the_sign": "yes"}}, "r²SCAN+rVV10_structure_at_the_top_by_the_layered_hexagonal_structure": {"cell_A": [[10.091, 0.0, 0.0], [0.0, 11.652, 0.0], [0.0, 0.0, 9.416]], "fractional_positions": {"Ga": "0.0002 0.0020 0.9696; 0.1656 0.2511 0.9690; 0.0020 0.1673 0.2167; 0.1622 0.4170 0.2128; 0.9928 0.0013 0.4700; 0.1596 0.2519 0.4702; 0.9997 0.1677 0.7232; 0.1610 0.4176 0.7240; 0.9991 0.5000 0.9706; 0.1641 0.7506 0.9676; 0.0035 0.6667 0.2165; 0.1623 0.9159 0.2138; 0.9909 0.4988 0.4684; 0.1574 0.7520 0.4714; 0.9994 0.6648 0.7233; 0.1607 0.9163 0.7253; 0.3313 0.9996 0.9692; 0.5007 0.2440 0.9743; 0.3296 0.1690 0.2144; 0.5010 0.4093 0.2163; 0.5059 0.2470 0.4669; 0.3301 0.1632 0.7259; 0.3310 0.5020 0.9707; 0.4987 0.7522 0.9638; 0.3285 0.6735 0.2121; 0.4983 0.9218 0.2129; 0.5045 0.7536 0.4769; 0.3283 0.6735 0.7251; 0.5034 0.9171 0.7266; 0.6690 0.9989 0.9708; 0.8339 0.2481 0.9703; 0.6688 0.1640 0.2171; 0.8361 0.4090 0.2153; 0.6747 0.9988 0.4694; 0.8336 0.2481 0.4698; 0.6709 0.1587 0.7231; 0.8393 0.4151 0.7249; 0.6713 0.4983 0.9712; 0.8372 0.7521 0.9677; 0.8389 0.9212 0.2161; 0.6746 0.4969 0.4706; 0.8374 0.7521 0.4732; 0.6730 0.6706 0.7231; 0.8369 0.9171 0.7242", "Y": "0.3316 0.9994 0.4702; 0.5044 0.4122 0.7266; 0.3283 0.5048 0.4629; 0.6671 0.6675 0.2193", "N": "0.0015 0.0050 0.2117; 0.1648 0.2509 0.2126; 0.9991 0.1643 0.4760; 0.1442 0.4110 0.4614; 0.9998 0.0021 0.7280; 0.1668 0.2519 0.7265; 0.9994 0.1681 0.9639; 0.1663 0.4174 0.9765; 0.9962 0.5016 0.2114; 0.1639 0.7501 0.2120; 0.9987 0.6619 0.4754; 0.1435 0.9108 0.4649; 0.0000 0.4992 0.7276; 0.1618 0.7530 0.7271; 0.9986 0.6662 0.9644; 0.1656 0.9169 0.9743; 0.3305 0.0025 0.2147; 0.4988 0.2442 0.2138; 0.3312 0.1867 0.4703; 0.5171 0.4097 0.4671; 0.3289 0.9960 0.7250; 0.5024 0.2264 0.7261; 0.3310 0.1658 0.9698; 0.4988 0.4147 0.9742; 0.3344 0.5026 0.2134; 0.4833 0.7617 0.2131; 0.3314 0.6914 0.4723; 0.5210 0.9127 0.4765; 0.3172 0.5088 0.7225; 0.5015 0.7493 0.7273; 0.3322 0.6682 0.9662; 0.4994 0.9192 0.9629; 0.6679 0.9976 0.2111; 0.8368 0.2452 0.2238; 0.6691 0.1623 0.4630; 0.8334 0.4132 0.4695; 0.6720 0.9964 0.7293; 0.8313 0.2489 0.7164; 0.6698 0.1656 0.9772; 0.8358 0.4124 0.9705; 0.6688 0.4812 0.2115; 0.8525 0.7602 0.2254; 0.6683 0.6640 0.4754; 0.8344 0.9172 0.4701; 0.6871 0.5088 0.7293; 0.8373 0.7534 0.7153; 0.6693 0.6688 0.9661; 0.8356 0.9162 0.9703"}}, "run_times": ["one route's r²SCAN+rVV10 relaxations and elastic bands in our DFT code, with starts and steps from PET-MAD (96 atoms): 788 s on 4 vCPUs (AMD EPYC).", "a search for paths with PET-MAD, and its r²SCAN+rVV10 saddles in our DFT code (96 atoms): 2,603 s on 8 vCPUs (AMD EPYC).", "a search for paths with PET-MAD, and its r²SCAN+rVV10 saddles in our DFT code (96 atoms): 3,913 s on 16 vCPUs (AMD EPYC).", "r²SCAN+rVV10 single points in our DFT code, with a search for lower electronic states and Bader charges (96 atoms): 552 s on 16 vCPUs (Intel Xeon).", "the phases, bands and saddle relaxed again in r²SCAN, in our DFT code, with steps from PET-MAD (96 atoms): 617 s on 8 vCPUs (AMD EPYC).", "r²SCAN single points in our DFT code, with a search for lower electronic states (96 atoms): 285 s on 16 vCPUs (AMD EPYC).", "the phases, bands and saddle relaxed again in PBEsol, in our DFT code, with steps from PET-MAD (96 atoms): 462 s on 8 vCPUs (AMD EPYC).", "PBEsol single points in our DFT code, with a search for lower electronic states (96 atoms): 104 s on 16 vCPUs (AMD EPYC).", "the phases, bands and saddle relaxed again in LDA, in our DFT code, with steps from PET-MAD (96 atoms): 487 s on 8 vCPUs (AMD EPYC).", "LDA single points in our DFT code, with a search for lower electronic states (96 atoms): 145 s on 16 vCPUs (AMD EPYC).", "HSE06 single points in our DFT code, with a search for lower electronic states (96 atoms): 59 s on one H100.", "r²SCAN+rVV10 single points in our DFT code, with a search for lower electronic states and Berry phases (96 atoms): 507 s on 8 vCPUs (AMD EPYC).", "r²SCAN single points in our DFT code, with a search for lower electronic states and Berry phases (96 atoms): 284 s on 16 vCPUs (AMD EPYC).", "PBEsol single points in our DFT code, with a search for lower electronic states and Berry phases (96 atoms): 89 s on 16 vCPUs (AMD EPYC).", "LDA single points in our DFT code, with a search for lower electronic states and Berry phases (96 atoms): 96 s on 16 vCPUs (AMD EPYC)."]}